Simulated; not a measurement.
{"material": "amorphous Si₆₆Ca₃₄ oxynitride with 33% N", "family": "silicate glasses and oxynitrides", "design": {"base": "Si", "second": "Ca", "second_percent": 34, "third": null, "third_percent": 0, "fourth": null, "fourth_percent": 0, "nitrogen": 33}, "nominal_atomic_percent": {"Ca": 14.02, "N": 19.39, "O": 39.37, "Si": 27.22}, "method": "The learned potential PET-MAD-S 1.6 cooled 6 melts of about 103 atoms (starting temperature 3900 to 4200 K) at 86 to 93 K/ps, with its pressure corrected to DFT's, to 45% of their starting temperature, and then to 300 K in a few ps. r²SCAN+rVV10 then relaxed each glass's atoms and volume at 0 K. Springs kept the hot anions from pairing. So fast a quench leaves more disorder than a real glass has, and the composition may really crystallise or unmix. VASP then calculated the cells in r²SCAN+rVV10 at one k-point, without spin. A cell counts as relaxed if no force is over 0.15 eV/Å. A learned potential proposes how the ions follow a strain or a field, and directions in which it slides are pinned. That can leave one cell's modulus a fifth too high. The moduli are Voigt's averages, an upper bound. Neighbours are counted within 1.32 times the cation's usual distance to its three nearest anions, and their means are over the cations. The mean bond length averages each kind of bond's median. The formation energy is from the elements' crystals and molecules, whose runs had their own cutoff and k-meshes, with no correction. The electrons' responses are plain r²SCAN's. The spectrum is of independent electrons on a finer mesh, with the empty bands raised by HSE06's shift. Tauc's line is fitted where α is 30,000 to 200,000 per cm, and no gap is given where it ends well below the cells' lowest transitions. The index is at 633 nm, from ε∞ in a finite field, with that spectrum's dispersion.", "check_against_measurements": {"summary": "Against measurements on dense films and bulk glasses of oxides and oxynitrides, this method's mean error, and its root-mean-square error in a change, were: density 1% low and 5% (45 cases); Young's modulus 18% low and 21% (29 cases); index 1% high and 3% (34 cases); dielectric constant κ 3% low and 37% (76 cases); Tauc gap 13% low and 23% (31 cases, and 1 with no value). Over amorphous materials of all sorts, they were 1% high and 2% for 50 bond lengths, and 1% high and 13% for 53 coordination numbers. No formation energy or thermal conductivity was compared.", "properties": {"density": {"bar": "met", "least_change_taken_as_resolved": "12%"}, "Young's modulus": {"bar": "missed, with an error in a change of 21% (23% among films), against a bar of 11% and 64% for predicting no change", "least_change_taken_as_resolved": "26%"}, "refractive index": {"bar": "missed, with an error in a change of 4.1% among films, against a bar of 3.5% and 19% for predicting no change", "least_change_taken_as_resolved": "7%"}, "dielectric constant κ": {"bar": "missed, with an error in a change of 37% (45% among films), against a bar of 15% and 90% for predicting no change", "least_change_taken_as_resolved": "45%"}, "Tauc gap": {"bar": "missed, with an error in a change of 23%, against a bar of 9% and 39% for predicting no change", "least_change_taken_as_resolved": "26%"}, "mean bond length": {"bar": "missed, with an error in a change of 2.7% among films, against a bar of 2% and 22% for predicting no change", "least_change_taken_as_resolved": "4%"}, "mean coordination number": {"bar": "missed, with an error in a change of 13% (15% among films), against a bar of 10% and 69% for predicting no change", "least_change_taken_as_resolved": "17%"}}}, "density_g_per_cm3": {"mean": 2.816, "standard_error": 0.023, "cells": 6}, "youngs_modulus_gpa": {"mean": 102.593, "standard_error": 5.4, "cells": 6}, "refractive_index": {"mean": 1.743, "standard_error": 0.004, "cells": 4}, "static_dielectric_constant": {"mean": 8.692, "standard_error": 0.51, "cells": 4}, "tauc_gap_ev": {"mean": 5.282, "standard_error": 0.053, "cells": 4}, "mean_coordination": {"mean": 4.701, "standard_error": 0.053, "cells": 6}, "mean_bond_length_angstrom": {"mean": 2.004, "standard_error": 0.008, "cells": 6}, "formation_energy_ev_per_atom": {"mean": -2.48, "standard_error": 0.005, "cells": 6}, "reuss_lower_bound_on_youngs_modulus_gpa": 93.971, "neighbours": {"Ca": {"N": {"number": 1.733, "median_distance_angstrom": 2.529}, "O": {"number": 4.314, "median_distance_angstrom": 2.39}}, "N": {"Ca": {"number": 1.242, "median_distance_angstrom": 2.529}, "Si": {"number": 2.417, "median_distance_angstrom": 1.709}}, "O": {"Ca": {"number": 1.533, "median_distance_angstrom": 2.39}, "Si": {"number": 1.587, "median_distance_angstrom": 1.649}}, "Si": {"N": {"number": 1.726, "median_distance_angstrom": 1.709}, "O": {"number": 2.286, "median_distance_angstrom": 1.649}}}, "spectrum": {"note": "Near and below the gap it includes the defect states that so fast a quench leaves.", "photon_energy_ev": [4.3, 4.8, 5.3, 5.8, 6.3, 6.8, 7.3, 7.8, 8.3], "epsilon_2": [0.0, 0.029, 0.06, 0.149, 0.357, 0.712, 1.141, 1.673, 2.132]}, "notes_on_the_results": {"remarks": ["HSE06's highest filled and lowest empty levels at Γ, which may be a defect's, lie 4.47, 4.42, 4.50, 4.61 eV apart in the cells. It puts the six levels on each side of the gap 1.02 eV further apart, on average, than r²SCAN does.", "Tauc's line is fitted to the cells' mean r²SCAN spectrum of independent electrons, raised by that much, where α is 30,000 to 200,000 cm⁻¹. α first reaches 10,000 cm⁻¹ at 5.50 eV and 100,000 cm⁻¹ at 6.70 eV.", "The cells' own indices are 1.742, 1.744, 1.734, 1.753, and those cells' mean density is 2.797 g/cm³."]}, "run_times": ["melt and quench on the learned potential PET-MAD-S 1.6 (with VASP's single points, to correct its pressure), 6 runs (102 to 104 atoms): 4,792 to 6,702 s each on 4 vCPUs (AMD EPYC).", "r²SCAN+rVV10 relaxation in VASP, 6 runs (102 to 104 atoms): 290 to 1,053 s each on 16 vCPUs (AMD EPYC, Intel Xeon).", "r²SCAN response to a field in VASP, 4 runs (102 to 104 atoms): 828 to 3,138 s each on 16 vCPUs (AMD EPYC, Intel Xeon).", "r²SCAN+rVV10 force constants in VASP, 4 runs (102 to 104 atoms): 579 to 954 s each on 16 vCPUs (AMD EPYC, Intel Xeon).", "r²SCAN+rVV10 elastic constants in VASP, 6 runs (102 to 104 atoms): 653 to 1,646 s each on 16 vCPUs (AMD EPYC, Intel Xeon).", "HSE06 levels in VASP, 4 runs (102 to 104 atoms): 160 to 244 s each on 16 vCPUs (AMD EPYC, Intel Xeon).", "r²SCAN optical spectrum in VASP, 4 runs (102 to 104 atoms): 459 to 944 s each on 16 vCPUs (AMD EPYC, Intel Xeon)."]}